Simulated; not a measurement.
{"formula": "Y3Rh4In7", "space_group": "C2/m", "property": "Bader charges", "method": {"name": "r²SCAN, with Bader's analysis of the density", "program": "our DFT code", "known_error": "In our tests on over 100 crystals, our DFT code's and VASP's mean charges of an element differed by 0.01 e in the median, and by about 0.3 e at most, in perchlorates, where our DFT code's match a calculation with all the electrons."}, "notes": ["Sites are numbered by element in the order of the structure's list, and are given only where an element's atoms differ by 0.05 e or more.", "A Bader charge is not an oxidation state: in a salt it's usually smaller, and in an alloy it also counts how the atoms share the space.", "Our own script averages the atoms' charges, and gives any maximum of the density on a bond between two like atoms of a non-metal or metalloid to those atoms.", "Electrons between the atoms, as in an electride, count as an atom's unless the density has a maximum there."], "values": {"mean_charges_e": {"Y": 1.71, "Rh": -1.31, "In": 0.01}, "charges_of_unlike_sites_e": {"Y1": 1.78, "Y2": 1.68, "Rh1": -1.25, "Rh2": -1.36, "In1": -0.21, "In2": 0.07, "In3": 0.05, "In4": 0.03}, "mean_basin_volumes_Å3": {"Y": 16.7, "Rh": 24.2, "In": 21.7}}, "structure": {"cell": {"a": 16.105, "b": 4.438, "c": 9.897, "beta": 122.32}, "sites": [["Y", "2a", 0, 0, 0], ["Y", "4i", 0.3053, 0, 0.2931], ["Rh", "4i", 0.113, 0, 0.8309], ["Rh", "4i", 0.3304, 0, 0.7205], ["In", "2c", 0, 0, 0.5], ["In", "4i", 0.1612, 0, 0.4254], ["In", "4i", 0.3162, 0, 0.9739], ["In", "4i", 0.4938, 0, 0.7157]], "relaxed_in": "r²SCAN", "starting_structure": "a calculated one from the Alexandria database"}, "ground_state": {"method": "r²SCAN", "program": "our DFT code", "energy_above_hull_meV_per_atom": 69, "magnetic_order": "none"}, "run_times": {"this_property": ["Our DFT code, r²SCAN single point with Bader charges (14 atoms, 288 k-points): 33 s on 16 vCPUs (Intel Xeon)."]}}